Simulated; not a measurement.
{"formula": "Y5Ir3", "space_group": "P6_3/mcm", "property": "relaxed structure and formation energy", "method": {"name": "r²SCAN", "program": "our DFT code", "known_error": "On alloys and other crystals with few anions or none in our tests, it missed measured formation enthalpies by 0.05 eV per atom and volumes by 1.5% on average. Its competing phases and elements may have used one too. Put on one zero, their energies agreed within 0.13 meV per atom in nine of ten, but about one magnetic run in fifty ended in another state."}, "notes": ["A learned potential took the relaxation's first steps, and DFT finished it. No distortion of lower symmetry was looked for, except any that an order of spins or orbitals brings, so the crystal may be unstable against one.", "The values with spin–orbit coupling rest on a further run, with no atom moved. All the others leave it out. In our tests on six compounds, our DFT code and VASP differed by 0.01 eV per atom on average in the coupling's effect on the formation energy.", "The hull is built from a list of measured and predicted phases of these elements, in the same method. Most of those were relaxed by a learned potential and then loosely by DFT, which in a few left the potential's cell as it was.", "In our tests the cohesive energies of 22 transition metals missed by 0.4 eV per atom on average, and a compound carries its elements' errors in proportion.", "The states at the Fermi level are averaged over about 0.1 eV.", "A label such as Y1 counts that element's sites, in the structure's order.", "The formation energy is relative to hcp Y (ferromagnetic in r²SCAN, unlike the real metal; the moments lower it by about 40 meV per atom) and fcc Ir.", "A real form can lie above another if it is made at high pressure or temperature. DFT can also misrank two forms, as r²SCAN puts rutile above anatase, and hcp Co above bcc."], "structure": {"cell": {"a": 8.307, "c": 6.257}, "sites": [["Y", "4d", "1/3", "2/3", 0], ["Y", "6g", 0.2625, 0, 0.25], ["Ir", "6g", 0.6117, 0, 0.25]], "relaxed_in": "r²SCAN", "before_relaxation": {"source": "a calculated one from the Materials Project", "space_group": "P6_3/mcm", "cell": {"a": 8.35, "c": 6.249}, "sites": [["Y", "4d", "1/3", "2/3", 0], ["Y", "6g", 0.2585, 0, 0.25], ["Ir", "6g", 0.609, 0, 0.25]]}}, "values": {"formation_energy_eV_per_atom": -0.783, "energy_above_hull_meV_per_atom": 49, "cohesive_energy_eV_per_atom": 6.03, "band_gap_eV": 0.0, "states_at_fermi_level_per_eV_per_atom": 0.59, "unenhanced_sommerfeld_coefficient_mJ_per_K2_per_mol_of_atoms": 1.39, "density_g_per_cm3": 9.07, "volume_Å3_per_atom": 23.37, "magnetic_order": "none", "formation_energy_with_spin_orbit_eV_per_atom": -0.763, "band_gap_with_spin_orbit_eV": 0.0, "states_at_fermi_level_with_spin_orbit_per_eV_per_atom": 0.57, "dimensions_of_bonding": 3, "is_polar": false, "nearest_neighbours_Å": {"Y–Ir": 2.85}, "neighbours": {"Y1": "6 Ir at 3.01 Å and 8 Y (2 at 3.13 and 6 at 3.48 Å)", "Y2": "5 Ir (2 at 2.85, 1 at 2.90 and 2 at 3.30 Å) and 4 Y at 3.48 Å", "Ir": "9 Y at 2.85 to 3.30 Å"}, "shortest_distances_of_other_pairs_Å": {"Ir–Ir": 3.64}, "lowest_mixture_of_other_formulas": [{"formula": "Y4Ir3", "space_group": "R-3m", "share_of_atoms": 0.583, "formation_energy_eV_per_atom": -0.859, "structure_is_from": "Alexandria"}, {"formula": "Y7Ir3", "space_group": "Pnma", "share_of_atoms": 0.417, "formation_energy_eV_per_atom": -0.713, "structure_is_by_analogy": true}], "energy_above_that_mixture_meV_per_atom": 15}, "notes_on_the_results": {"notes": ["The crystal lies 49 meV per atom above another structure of this formula, one from the Materials Project in space group P4/ncc. That structure has a formation energy of −0.832 eV per atom and 23.6 Å³ per atom, and is listed with 32 atoms in its primitive cell. On its own mesh of k-points, that structure's gap is zero in r²SCAN. The Materials Project or the COD lists a sample in that space group.", "The relaxed crystal is itself among the listed phases, one from the Materials Project, and the Materials Project or the COD lists a sample in its space group.", "No lower state came from starting with parallel or opposed spins."]}, "run_times": {"relaxation_and_ground_state": ["Our DFT code, r²SCAN single point, 12 runs (16 atoms): from 10 s (150 k-points, light settings) to 2.5 min (150 k-points, spin-polarised, light settings) on 4 vCPUs, summing to 9.2 min.", "Our DFT code, r²SCAN single point (32 atoms, 108 k-points, spin-polarised, light settings): 5 s on one H100 GPU.", "Our DFT code, r²SCAN relaxation (16 atoms, 150 k-points, 5 steps): 64 s on 4 vCPUs (AMD EPYC 7R32).", "Our DFT code, r²SCAN single point with band energies (16 atoms, 175 k-points, bands at 78 k-points): 26 s on 4 vCPUs (AMD EPYC 9R45).", "Our DFT code, r²SCAN single point with density of states (16 atoms, 80 k-points, 640-point k-mesh for the density of states): 28 s on 4 vCPUs (Intel Xeon 6975P-C).", "Our DFT code, r²SCAN+SOC single point with density of states (16 atoms, 80 k-points, 640-point k-mesh for the density of states): 69 s on 4 vCPUs (AMD EPYC 9R45).", "Together these used 49 vCPU-minutes and 5 s of an H100."]}}